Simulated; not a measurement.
{"formula": "GaNb2S4", "space_group": "Imm2", "property": "optical response and colour of a metal", "method": {"name": "r²SCAN", "program": "dft", "known_error": "In our tests on 21 metals, its reflectance near 633 nm missed the measured one by 4 percentage points in the median, but by 19 to 28 in copper, TiN and AuAl₂, and in an earlier test by 38 in VN."}, "notes": ["The spectrum is that of independent particles, without local fields or spin–orbit coupling. The free electrons' damping isn't calculated, but taken as 0.1 eV. The transitions between bands are smeared by 0.1 eV, and their lifetimes, which would smooth peaks and dips, are left out.", "A reflectance is a flat surface's at normal incidence, and the colour is that of its mirror reflection in daylight. They and ε are means over polarisations. The film is free-standing and has that mean ε, and the sunlight is AM1.5G. The sphere is far smaller than the wavelength, and a value for a range is a mean over photon energy.", "The lowest plasmon is taken as the first energy at which ε₁ rises through zero with an ε₂ under 2, or under 5 if that zero is sharp. The strongest peak of energy loss can lie far higher. Over 8 eV ε₁ often grazes zero, so the plasmon can be many eV wide, and another zero could have counted. Its energy hasn't been tested against measurement."], "structure": {"cell": {"a": 3.362, "b": 14.882, "c": 5.807}, "sites": [["Ga", "2a", 0, 0, 0], ["Nb", "4d", 0, 0.2518, 0.0238], ["S", "4d", 0, 0.1452, 0.693], ["S", "4d", 0, 0.3538, 0.6875]], "relaxed_in": "r²SCAN", "starting_structure": "a guess, made by putting other elements into a structure that a learned potential had relaxed, and scaling its cell"}, "values": {"unscreened_plasma_energy_of_free_electrons_eV": 2.49, "least_unscreened_plasma_energy_over_polarisations_eV": 1.51, "polarisation_of_plasmon_and_onset": "along c", "lowest_plasmon_eV": 19.94, "interband_onset_eV": null, "reflectance_percent": {"450 nm": 42, "550 nm": 37, "633 nm": 34, "650 nm": 33}, "permittivity_at_633_nm": {"ε1": 14, "ε2": 2.5}, "interband_ε2": {"0.5 eV": 7.1, "0.75 eV": 3.2, "1 eV": 2.1, "1.25 eV": 2.9, "1.5 eV": 2.0, "2 eV": 3.2, "3 eV": 13, "5 eV": 12}, "colour_CIELAB": {"L*": 67, "a*": 1, "b*": -5, "C*": 5}, "sunlight_absorbed_by_an_opaque_piece_percent": 67, "daylight_through_a_10_nm_film_percent": 42, "width_of_hyperbolic_range_eV": 0.0, "absorption_of_a_small_sphere_in_water_um2_per_um3": {"400 to 700 nm": 6.8, "700 to 1350 nm": 3.1}, "mean_interband_ε2_from_800_to_2500_nm": 3.1}, "ground_state": {"method": "r²SCAN", "program": "dft", "energy_above_hull_meV_per_atom": 98, "magnetic_order": "none"}, "notes_on_the_results": {"notes": ["The free electrons' plasma energy is 2.49 eV (2.7 along a, 1.5 along b and 3.0 along c). The plasmon is given for light polarised along c, where the crystal conducts best. That polarisation's ε₁ first rises through zero at 0.91 eV, but with an ε₂ of 3.6 that is too damped to count as a plasmon. With such a loss a zero counts only if its width is under a fifth of its energy, and this one's width is 0.29 eV, which depends on the assumed damping. The lowest zero that is sharp, or has little loss, is the plasmon at 19.94 eV.", "Up to 8 eV, the mean ε₂ of the transitions between bands has local peaks of 2.9 at 1.3 eV, 14 at 2.9 eV and 15 at 4.8 eV. For light polarised along c, the ε₂ of the transitions between bands is already over 1 at 0.3 eV, the lowest energy that is looked at, so no onset is given. A clear window, in which it stays under 1 just above the plasmon, is looked for only where the plasmon lies under 5 eV.", "At 633 nm, depending on the polarisation, it reflects 36% along a, 32% along b and 34% along c, a contrast of 5 points by the unrounded values.", "Between 0.5 and 5 eV, a small sphere of it in water absorbs with its most prominent peak at 0.79 eV, where its cross-section for each volume is 15 μm² per μm³ and ε is −2.4 + 3.6i for the polarisation that absorbs most. By 5 eV that cross-section has risen further, to 35. The sphere's plasmon needs ε₁ near −3.5 and a small ε₂.", "From 5.16 eV to 6.21 eV, ε₁ is negative for one polarisation and positive for another, and that is the widest of several such stretches. But to count as hyperbolic it has to be larger in size than ε₂ in both, and no such range is 0.05 eV wide. Within that stretch it comes nearest at 6.00 eV, where ε is −1.8 + 7.8i along a, 3.4 + 15i along b and −1.6 + 9.4i along c."]}, "run_times": {"this_property": ["r²SCAN single point with independent-particle optics (7 atoms, 405 k-points, 84 bands, k·p interpolation between the k-points): 64 s on 4 vCPUs (AMD EPYC)."]}}